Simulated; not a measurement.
{"material": "amorphous Ti₀.₇Hf₀.₃O₁.₄₅N₀.₃₆ on InGaSb₂", "family": "amorphous insulators on silicon, germanium and other cubic channels", "design": {"channel": "InGaSb2", "host": "Ti", "guest": "Hf", "share": 0.3, "nitrogen": 0.2}, "what": "one periodic stack of amorphous Ti₀.₇Hf₀.₃O₁.₄₅N₀.₃₆ and InGaSb₂(001), with two interfaces", "formula": "Ga24Hf18In24Ti42N24O96Sb40", "method": "A stack is periodic, with two abrupt interfaces on InGaSb₂(001), and has no native oxide, interlayer, hydrogen or fixed charge. Both of the channel's faces end in Ga and In. The insulator has just enough extra anions to take the electrons of the faces' cut bonds. The channel is an unstrained, ordered cell of eight atoms, and not a random alloy. The insulator was melted and quenched between the faces by the learned potential PET-MAD, with every mass set to 25 u, under restraints that keep the channel whole, its back bonds free of anions, the anions apart and the film unpolarised. Then r²SCAN relaxed it for up to about eight steps at one k-point, with the channel's inner planes held, and lined up the two sides by the potentials at their atoms. The insulator's edges are medians over 6 cells of the glass alone, which PET-MAD quenched and r²SCAN relaxed. They are from PBE0 with 1/ε∞ of exact exchange, in one snapshot of PET-MAD's zero-point and 300 K vibrations. The channel's edges are HSE06's at r²SCAN's lattice, with the valence edge raised as spin–orbit coupling raises r²SCAN's. The code is our DFT code, but for the channel's lattice and spin–orbit shift and the glass's ε∞, which are VASP's.", "check_against_measurements": {"summary": "This method failed its check, against internal photoemission from one group on 12 channels and photoemission from seven groups on silicon. Between channels, a change in the insulator's conduction edge over the channel's valence edge was 0.68 eV off (root mean square), where 0.5 was allowed and predicting no change gives 0.70. A change of insulator was 0.69 eV off for electrons, against 0.64, and 0.87 for holes, against 0.92. Without silica, both were about twice as far off as predicting no change. Against internal photoemission, the conduction edges of insulators other than silica lay 0.5 eV too low on silicon, on average, and 0.5 eV too high on germanium. Barriers for holes were 0.7 eV too high on average, and Al₂O₃'s and HfO₂'s on silicon 0.9 to 2.3 eV too high. Nine of the alloy channels weren't compared, SiGe among them. The channel's gap, which the barrier for electrons subtracts, is unchecked, as are the density, the permittivity and the bonds.", "properties": {}}, "caveats": ["The potential feels no long-range field, and it sets where the ions near the interface end up, and so the interface's dipole. Melting eight pairs again in r²SCAN moved their mean barriers by up to 0.7 eV, and the standard errors leave that out.", "A stack has a gap if r²SCAN gives it over 0.3 eV at its one k-point. The others are averaged in, and the mean is unsound if they are the majority.", "By our own rule, a cell is partly crystallised if its cations' strongest Bragg peak is over half a perfect crystal's. Glassy ones have 0.15 to 0.4 of it, and some lie between.", "The hybrid's gaps of these glasses can miss those of real films by about 2 eV either way. Silica's is 9.9 eV against a measured 8.9 (Afanas'ev and Stesmans, 2000)."], "caution": "Some of these results are doubtful; see the notes after them.", "this_stack": {"electron_barrier_ev": 1.313, "hole_barrier_ev": 2.288, "r2scan_gap_at_one_k_point_ev": 0.874}, "mean_of_all_stacks": {"electron_barrier_ev": 1.281, "hole_barrier_ev": 2.321, "percent_with_a_gap": 100.0}, "partly_crystallised": false, "strongest_bragg_peak_of_the_cations": 0.186, "mean_atom_of_the_channel_faces": {"bonds_to_insulator_anions": 2.188, "bonds_to_insulator_cations": 0.438, "bonds_along_the_face": 0.0, "share_with_under_four_bonds": 0.062}, "largest_force_left_ev_angstrom": 0.25, "quench_ps": 13.8, "structure_from_learned_potential": {"lattice_angstrom": [[12.697, 0.0, 0.0], [0.0, 12.697, 0.0], [0.0, 0.0, 32.135]], "sites_fractional": [["Ga", 0.0677, 0.0225, 0.5028], ["In", 0.266, 0.2326, 0.4916], ["Ga", 0.974, 0.4662, 0.4829], ["In", 0.2597, 0.773, 0.4844], ["Ga", 0.4945, 0.944, 0.5], ["In", 0.7523, 0.2529, 0.482], ["Ga", 0.4689, 0.4631, 0.492], ["In", 0.8035, 0.8064, 0.5021], ["Sb", 0.1203, 0.3575, 0.4438], ["Sb", 0.4072, 0.109, 0.448], ["Sb", 0.1139, 0.8878, 0.4398], ["Sb", 0.3884, 0.6242, 0.4463], ["Sb", 0.6089, 0.3777, 0.4402], ["Sb", 0.9001, 0.1117, 0.4507], ["Sb", 0.6318, 0.8656, 0.4465], ["Sb", 0.8837, 0.635, 0.447], ["Ga", 0.9955, 0.2441, 0.3955], ["In", 0.26, 0.0091, 0.3954], ["Ga", 0.997, 0.7472, 0.3943], ["In", 0.2484, 0.4983, 0.3975], ["Ga", 0.4955, 0.2454, 0.3949], ["In", 0.7546, 0.0043, 0.3967], ["Ga", 0.5039, 0.7485, 0.3958], ["In", 0.755, 0.5077, 0.3959], ["Sb", 0.1164, 0.125, 0.3457], ["Sb", 0.3836, 0.375, 0.3457], ["Sb", 0.1164, 0.625, 0.3457], ["Sb", 0.3836, 0.875, 0.3457], ["Sb", 0.6164, 0.125, 0.3457], ["Sb", 0.8836, 0.375, 0.3457], ["Sb", 0.6164, 0.625, 0.3457], ["Sb", 0.8836, 0.875, 0.3457], ["Ga", 0.0, 0.0, 0.2963], ["In", 0.25, 0.25, 0.2963], ["Ga", 0.0, 0.5, 0.2963], ["In", 0.25, 0.75, 0.2963], ["Ga", 0.5, 0.0, 0.2963], ["In", 0.75, 0.25, 0.2963], ["Ga", 0.5, 0.5, 0.2963], ["In", 0.75, 0.75, 0.2963], ["Sb", 0.1164, 0.375, 0.247], ["Sb", 0.3836, 0.125, 0.247], ["Sb", 0.1164, 0.875, 0.247], ["Sb", 0.3836, 0.625, 0.247], ["Sb", 0.6164, 0.375, 0.247], ["Sb", 0.8836, 0.125, 0.247], ["Sb", 0.6164, 0.875, 0.247], ["Sb", 0.8836, 0.625, 0.247], ["Ga", 0.0, 0.25, 0.1976], ["In", 0.25, 0.0, 0.1976], ["Ga", 0.0, 0.75, 0.1976], ["In", 0.25, 0.5, 0.1976], ["Ga", 0.5, 0.25, 0.1976], ["In", 0.75, 0.0, 0.1976], ["Ga", 0.5, 0.75, 0.1976], ["In", 0.75, 0.5, 0.1976], ["Sb", 0.1164, 0.125, 0.1482], ["Sb", 0.3836, 0.375, 0.1482], ["Sb", 0.1164, 0.625, 0.1482], ["Sb", 0.3836, 0.875, 0.1482], ["Sb", 0.6164, 0.125, 0.1482], ["Sb", 0.8836, 0.375, 0.1482], ["Sb", 0.6164, 0.625, 0.1482], ["Sb", 0.8836, 0.875, 0.1482], ["Ga", 0.0001, 0.9975, 0.0988], ["In", 0.247, 0.2575, 0.0969], ["Ga", 0.9945, 0.5046, 0.0963], ["In", 0.2525, 0.7464, 0.0963], ["Ga", 0.4952, 0.0049, 0.0978], ["In", 0.7557, 0.2484, 0.0974], ["Ga", 0.4963, 0.5005, 0.0987], ["In", 0.7254, 0.7676, 0.0974], ["Sb", 0.123, 0.3895, 0.0433], ["Sb", 0.3812, 0.1288, 0.0483], ["Sb", 0.095, 0.8592, 0.0501], ["Sb", 0.4163, 0.6473, 0.0491], ["Sb", 0.6151, 0.3708, 0.049], ["Sb", 0.8845, 0.119, 0.0473], ["Sb", 0.613, 0.9091, 0.0402], ["Sb", 0.8479, 0.6266, 0.0512], ["Ga", 0.0381, 0.216, 0.0066], ["In", 0.2274, 0.9976, 0.0084], ["Ga", 0.9139, 0.784, 0.005], ["In", 0.2754, 0.5322, 0.004], ["Ga", 0.5437, 0.2105, 0.0007], ["In", 0.7636, 0.0228, 0.9785], ["Ga", 0.4576, 0.8785, 0.983], ["In", 0.6891, 0.5351, 0.9954], ["O", 0.9556, 0.7024, 0.955], ["Ti", 0.3407, 0.0038, 0.9145], ["Hf", 0.657, 0.5704, 0.8901], ["O", 0.3715, 0.8124, 0.5903], ["N", 0.7544, 0.8472, 0.6964], ["O", 0.7559, 0.6154, 0.9422], ["Ti", 0.684, 0.8504, 0.5867], ["O", 0.8722, 0.0015, 0.6545], ["Ti", 0.9872, 0.1687, 0.8202], ["Hf", 0.7725, 0.2009, 0.7795], ["O", 0.6195, 0.4501, 0.7502], ["O", 0.1924, 0.6642, 0.8848], ["N", 0.8278, 0.146, 0.8393], ["Ti", 0.7402, 0.2139, 0.8768], ["N", 0.0099, 0.5313, 0.7142], ["N", 0.7959, 0.7871, 0.6166], ["O", 0.2972, 0.774, 0.6713], ["N", 0.864, 0.8874, 0.9685], ["O", 0.8447, 0.3548, 0.6057], ["O", 0.4177, 0.3094, 0.8834], ["Ti", 0.9436, 0.3574, 0.919], ["O", 0.3909, 0.397, 0.6186], ["O", 0.2533, 0.0063, 0.8078], ["N", 0.8469, 0.5996, 0.6443], ["Ti", 0.4737, 0.191, 0.9057], ["N", 0.0634, 0.2186, 0.867], ["Ti", 0.5071, 0.7879, 0.7521], ["N", 0.8371, 0.5002, 0.7883], ["O", 0.7033, 0.3008, 0.8246], ["N", 0.5101, 0.2202, 0.6968], ["O", 0.1657, 0.1146, 0.5243], ["Ti", 0.9679, 0.2501, 0.6163], ["O", 0.235, 0.4543, 0.8732], ["O", 0.9142, 0.2865, 0.7912], ["Hf", 0.5195, 0.4965, 0.6113], ["O", 0.0223, 0.4281, 0.8817], ["Ti", 0.5519, 0.045, 0.8331], ["O", 0.1961, 0.991, 0.5925], ["N", 0.5482, 0.1619, 0.5997], ["O", 0.5199, 0.9757, 0.7259], ["Ti", 0.4835, 0.8043, 0.8853], ["O", 0.5089, 0.8907, 0.9276], ["N", 0.3493, 0.3825, 0.5002], ["O", 0.3586, 0.8947, 0.5085], ["Ti", 0.3174, 0.662, 0.7713], ["O", 0.3196, 0.8674, 0.8824], ["N", 0.3157, 0.899, 0.964], ["Ti", 0.0134, 0.1769, 0.7258], ["O", 0.0056, 0.9452, 0.5449], ["Ti", 0.6128, 0.3485, 0.6995], ["Hf", 0.7071, 0.7053, 0.6628], ["O", 0.5694, 0.5301, 0.9449], ["Ti", 0.8273, 0.4063, 0.5511], ["Ti", 0.8191, 0.6738, 0.5778], ["Hf", 0.4598, 0.4928, 0.7542], ["Hf", 0.9758, 0.4299, 0.769], ["O", 0.1253, 0.1481, 0.6908], ["O", 0.0028, 0.2482, 0.95], ["O", 0.8156, 0.5477, 0.8756], ["O", 0.6584, 0.9672, 0.6239], ["O", 0.8145, 0.8939, 0.7909], ["Ti", 0.3284, 0.484, 0.6702], ["O", 0.463, 0.1121, 0.7894], ["O", 0.1081, 0.2074, 0.6053], ["N", 0.4936, 0.8897, 0.8336], ["Ti", 0.1303, 0.3554, 0.8528], ["O", 0.7851, 0.9365, 0.5526], ["O", 0.9696, 0.6809, 0.8756], ["O", 0.6366, 0.8137, 0.7771], ["O", 0.4781, 0.936, 0.646], ["O", 0.6169, 0.7294, 0.8765], ["O", 0.3634, 0.8166, 0.7605], ["O", 0.7531, 0.4101, 0.6871], ["O", 0.4259, 0.5059, 0.8762], ["Hf", 0.4573, 0.25, 0.639], ["O", 0.5088, 0.2934, 0.9521], ["O", 0.1139, 0.8377, 0.9262], ["Ti", 0.9921, 0.5976, 0.6557], ["N", 0.6335, 0.5379, 0.8254], ["O", 0.0057, 0.9499, 0.7224], ["O", 0.3977, 0.6934, 0.9032], ["O", 0.8492, 0.3895, 0.4926], ["O", 0.6466, 0.5631, 0.6394], ["O", 0.3349, 0.5651, 0.7195], ["Ti", 0.5129, 0.0161, 0.5973], ["Ti", 0.8832, 0.6041, 0.8274], ["O", 0.5635, 0.938, 0.5515], ["Ti", 0.3503, 0.4121, 0.8388], ["O", 0.1806, 0.6865, 0.7425], ["O", 0.2506, 0.6527, 0.9569], ["O", 0.7225, 0.2939, 0.5459], ["O", 0.0802, 0.1523, 0.7767], ["N", 0.9241, 0.7671, 0.7424], ["Ti", 0.4777, 0.4224, 0.9251], ["Hf", 0.9692, 0.9091, 0.7808], ["O", 0.7661, 0.5233, 0.5685], ["O", 0.7801, 0.693, 0.8092], ["Ti", 0.7661, 0.4693, 0.6384], ["O", 0.2137, 0.0562, 0.9053], ["N", 0.9196, 0.7318, 0.5423], ["Ti", 0.599, 0.3986, 0.83], ["O", 0.5471, 0.7805, 0.6957], ["N", 0.0484, 0.7236, 0.678], ["O", 0.9384, 0.2059, 0.6666], ["O", 0.4246, 0.6027, 0.6378], ["O", 0.9198, 0.4722, 0.9528], ["Ti", 0.3047, 0.5766, 0.9049], ["N", 0.6045, 0.3567, 0.6308], ["O", 0.2686, 0.2865, 0.8279], ["O", 0.7042, 0.7306, 0.5481], ["O", 0.2978, 0.2489, 0.561], ["Ti", 0.8938, 0.5945, 0.9252], ["O", 0.1009, 0.3945, 0.8028], ["O", 0.4795, 0.4356, 0.6949], ["Ti", 0.2189, 0.1335, 0.5867], ["Hf", 0.047, 0.792, 0.5713], ["Hf", 0.9516, 0.8405, 0.9179], ["O", 0.609, 0.4096, 0.8872], ["O", 0.746, 0.186, 0.6402], ["Hf", 0.699, 0.8315, 0.8349], ["O", 0.3505, 0.4732, 0.9479], ["O", 0.3285, 0.5194, 0.797], ["O", 0.7211, 0.6514, 0.7268], ["O", 0.6328, 0.121, 0.9758], ["O", 0.9704, 0.0031, 0.9064], ["N", 0.0332, 0.4156, 0.6279], ["O", 0.9156, 0.1446, 0.5825], ["Hf", 0.3113, 0.1471, 0.7991], ["Ti", 0.1973, 0.6836, 0.6843], ["O", 0.6484, 0.0942, 0.7879], ["O", 0.97, 0.0203, 0.8267], ["Ti", 0.0829, 0.4944, 0.5835], ["O", 0.212, 0.4687, 0.563], ["Hf", 0.0742, 0.1153, 0.9181], ["O", 0.0496, 0.6341, 0.5979], ["O", 0.0635, 0.8167, 0.8165], ["O", 0.783, 0.0923, 0.9126], ["Ti", 0.2982, 0.9104, 0.5647], ["Hf", 0.9329, 0.8591, 0.6815], ["O", 0.6773, 0.0573, 0.7002], ["Ti", 0.0305, 0.6631, 0.7431], ["Hf", 0.898, 0.9898, 0.5895], ["Ti", 0.2537, 0.2038, 0.6897], ["N", 0.1937, 0.5491, 0.6586], ["O", 0.317, 0.1648, 0.6388], ["N", 0.2595, 0.3542, 0.6858], ["O", 0.3022, 0.1693, 0.7405], ["N", 0.026, 0.6001, 0.8007], ["O", 0.8149, 0.315, 0.9041], ["O", 0.6791, 0.2503, 0.7339], ["N", 0.8728, 0.1248, 0.7366], ["O", 0.1222, 0.111, 0.9805], ["O", 0.4169, 0.0786, 0.8673], ["Ti", 0.2408, 0.7823, 0.9279], ["O", 0.481, 0.4842, 0.5513], ["N", 0.4767, 0.651, 0.7662], ["Ti", 0.7753, 0.7849, 0.7481], ["O", 0.6829, 0.9806, 0.8533], ["O", 0.9963, 0.8762, 0.6198], ["O", 0.5948, 0.1622, 0.8743], ["O", 0.469, 0.3762, 0.8017], ["Ti", 0.8391, 0.0164, 0.8691], ["O", 0.8361, 0.8596, 0.8738], ["Hf", 0.4378, 0.7698, 0.6431], ["Ti", 0.6717, 0.2466, 0.6004], ["Ti", 0.612, 0.9336, 0.6805], ["Ti", 0.8117, 0.1117, 0.6826], ["Ti", 0.3324, 0.3914, 0.5564], ["Ti", 0.7085, 0.5556, 0.7736], ["Ti", 0.0959, 0.6921, 0.8399], ["Hf", 0.328, 0.8764, 0.818], ["O", 0.2575, 0.7278, 0.8169], ["O", 0.0293, 0.3243, 0.7245], ["O", 0.4044, 0.1089, 0.9449], ["O", 0.1877, 0.8043, 0.5436], ["O", 0.9803, 0.4606, 0.5435], ["O", 0.3825, 0.0314, 0.5716], ["Hf", 0.11, 0.416, 0.6826], ["O", 0.593, 0.7613, 0.6204], ["Ti", 0.5606, 0.1129, 0.7363]]}, "structure_after_r2scan": {"lattice_angstrom": [[12.697, 0.0, 0.0], [0.0, 12.697, 0.0], [0.0, 0.0, 32.135]], "sites_fractional": [["Ga", 0.08, 0.0162, 0.5042], ["In", 0.2732, 0.2206, 0.4928], ["Ga", 0.9825, 0.4579, 0.4876], ["In", 0.2662, 0.7647, 0.484], ["Ga", 0.5, 0.9342, 0.4987], ["In", 0.7602, 0.2498, 0.4839], ["Ga", 0.4711, 0.452, 0.4923], ["In", 0.8102, 0.7873, 0.5032], ["Sb", 0.1246, 0.3493, 0.4458], ["Sb", 0.4138, 0.1029, 0.447], ["Sb", 0.1209, 0.8819, 0.4405], ["Sb", 0.3926, 0.6156, 0.4469], ["Sb", 0.6135, 0.3693, 0.4414], ["Sb", 0.9057, 0.1093, 0.4516], ["Sb", 0.6377, 0.8539, 0.4468], ["Sb", 0.8941, 0.6261, 0.4477], ["Ga", 0.9957, 0.2442, 0.3957], ["In", 0.2609, 0.0086, 0.3952], ["Ga", 0.9982, 0.7477, 0.3943], ["In", 0.2466, 0.4956, 0.398], ["Ga", 0.4961, 0.2443, 0.3943], ["In", 0.7539, 0.0021, 0.3982], ["Ga", 0.5029, 0.7461, 0.3957], ["In", 0.7541, 0.5061, 0.397], ["Sb", 0.1164, 0.125, 0.3457], ["Sb", 0.3836, 0.375, 0.3457], ["Sb", 0.1164, 0.625, 0.3457], ["Sb", 0.3836, 0.875, 0.3457], ["Sb", 0.6164, 0.125, 0.3457], ["Sb", 0.8836, 0.375, 0.3457], ["Sb", 0.6164, 0.625, 0.3457], ["Sb", 0.8836, 0.875, 0.3457], ["Ga", 0.0, 0.0, 0.2963], ["In", 0.25, 0.25, 0.2963], ["Ga", 0.0, 0.5, 0.2963], ["In", 0.25, 0.75, 0.2963], ["Ga", 0.5, 0.0, 0.2963], ["In", 0.75, 0.25, 0.2963], ["Ga", 0.5, 0.5, 0.2963], ["In", 0.75, 0.75, 0.2963], ["Sb", 0.1164, 0.375, 0.247], ["Sb", 0.3836, 0.125, 0.247], ["Sb", 0.1164, 0.875, 0.247], ["Sb", 0.3836, 0.625, 0.247], ["Sb", 0.6164, 0.375, 0.247], ["Sb", 0.8836, 0.125, 0.247], ["Sb", 0.6164, 0.875, 0.247], ["Sb", 0.8836, 0.625, 0.247], ["Ga", 0.0, 0.25, 0.1976], ["In", 0.25, 0.0, 0.1976], ["Ga", 0.0, 0.75, 0.1976], ["In", 0.25, 0.5, 0.1976], ["Ga", 0.5, 0.25, 0.1976], ["In", 0.75, 0.0, 0.1976], ["Ga", 0.5, 0.75, 0.1976], ["In", 0.75, 0.5, 0.1976], ["Sb", 0.1164, 0.125, 0.1482], ["Sb", 0.3836, 0.375, 0.1482], ["Sb", 0.1164, 0.625, 0.1482], ["Sb", 0.3836, 0.875, 0.1482], ["Sb", 0.6164, 0.125, 0.1482], ["Sb", 0.8836, 0.375, 0.1482], ["Sb", 0.6164, 0.625, 0.1482], ["Sb", 0.8836, 0.875, 0.1482], ["Ga", 0.9988, 0.9993, 0.0987], ["In", 0.246, 0.2597, 0.0969], ["Ga", 0.9943, 0.5045, 0.0972], ["In", 0.2521, 0.7469, 0.0968], ["Ga", 0.4935, 0.0071, 0.0983], ["In", 0.7539, 0.251, 0.0971], ["Ga", 0.4943, 0.5035, 0.0991], ["In", 0.7284, 0.7649, 0.0975], ["Sb", 0.1226, 0.3934, 0.043], ["Sb", 0.3789, 0.1284, 0.0477], ["Sb", 0.0945, 0.86, 0.0501], ["Sb", 0.4165, 0.6512, 0.0488], ["Sb", 0.6081, 0.3704, 0.0494], ["Sb", 0.8858, 0.123, 0.047], ["Sb", 0.614, 0.9104, 0.0417], ["Sb", 0.8516, 0.6246, 0.0508], ["Ga", 0.0376, 0.2224, 0.0058], ["In", 0.2242, 0.9999, 0.0081], ["Ga", 0.9168, 0.7862, 0.0061], ["In", 0.275, 0.5342, 0.0039], ["Ga", 0.541, 0.2105, 0.0006], ["In", 0.7652, 0.0246, 0.9801], ["Ga", 0.4574, 0.8837, 0.9844], ["In", 0.6878, 0.5326, 0.9979], ["O", 0.9569, 0.7069, 0.9562], ["Ti", 0.3391, 0.0065, 0.9142], ["Hf", 0.6584, 0.5709, 0.8924], ["O", 0.384, 0.8012, 0.5878], ["N", 0.7503, 0.8424, 0.6969], ["O", 0.7565, 0.6142, 0.9456], ["Ti", 0.6907, 0.8345, 0.5872], ["O", 0.8679, 0.9846, 0.6503], ["Ti", 0.9834, 0.1634, 0.8186], ["Hf", 0.7592, 0.1965, 0.7792], ["O", 0.616, 0.4494, 0.7592], ["O", 0.1924, 0.6662, 0.8852], ["N", 0.8265, 0.1474, 0.8394], ["Ti", 0.7407, 0.2152, 0.8778], ["N", 0.0263, 0.5295, 0.7178], ["N", 0.7991, 0.7725, 0.6196], ["O", 0.2957, 0.7645, 0.6681], ["N", 0.865, 0.8894, 0.9698], ["O", 0.8584, 0.3465, 0.6098], ["O", 0.4151, 0.3139, 0.8841], ["Ti", 0.9435, 0.3615, 0.917], ["O", 0.3914, 0.394, 0.6199], ["O", 0.2556, 0.0054, 0.8098], ["N", 0.8553, 0.587, 0.6496], ["Ti", 0.4742, 0.1945, 0.9054], ["N", 0.0642, 0.2154, 0.8647], ["Ti", 0.5116, 0.7802, 0.7512], ["N", 0.8357, 0.4993, 0.7908], ["O", 0.7028, 0.3014, 0.8251], ["N", 0.4957, 0.2081, 0.6912], ["O", 0.1814, 0.1053, 0.5268], ["Ti", 0.9813, 0.2309, 0.618], ["O", 0.2284, 0.4572, 0.8722], ["O", 0.9129, 0.2751, 0.786], ["Hf", 0.5248, 0.487, 0.6115], ["O", 0.0151, 0.425, 0.876], ["Ti", 0.5569, 0.044, 0.8326], ["O", 0.2012, 0.9721, 0.5939], ["N", 0.5502, 0.1466, 0.5975], ["O", 0.523, 0.9657, 0.7264], ["Ti", 0.4868, 0.805, 0.8877], ["O", 0.5144, 0.8879, 0.9306], ["N", 0.3548, 0.366, 0.502], ["O", 0.362, 0.8907, 0.5074], ["Ti", 0.3197, 0.6619, 0.7738], ["O", 0.3229, 0.8719, 0.883], ["N", 0.3158, 0.9036, 0.9639], ["Ti", 0.9842, 0.1962, 0.7279], ["O", 0.0175, 0.9335, 0.5444], ["Ti", 0.5986, 0.333, 0.6953], ["Hf", 0.7045, 0.693, 0.6646], ["O", 0.5682, 0.5283, 0.9467], ["Ti", 0.8395, 0.3946, 0.5557], ["Ti", 0.83, 0.6595, 0.5811], ["Hf", 0.4562, 0.4883, 0.7539], ["Hf", 0.9714, 0.4326, 0.7692], ["O", 0.1259, 0.2252, 0.6965], ["O", 0.0051, 0.2542, 0.9484], ["O", 0.8175, 0.5503, 0.8784], ["O", 0.6594, 0.9527, 0.6227], ["O", 0.8141, 0.8923, 0.7902], ["Ti", 0.3274, 0.4843, 0.6682], ["O", 0.4688, 0.1113, 0.7893], ["O", 0.1148, 0.1804, 0.6061], ["N", 0.4985, 0.8941, 0.8368], ["Ti", 0.1279, 0.3512, 0.8498], ["O", 0.793, 0.9183, 0.5523], ["O", 0.9711, 0.6857, 0.8768], ["O", 0.6362, 0.8051, 0.7793], ["O", 0.4801, 0.9251, 0.6466], ["O", 0.6197, 0.7306, 0.8789], ["O", 0.3718, 0.8155, 0.7616], ["O", 0.7394, 0.3941, 0.6878], ["O", 0.4194, 0.5117, 0.8768], ["Hf", 0.4447, 0.2358, 0.6309], ["O", 0.5069, 0.2939, 0.952], ["O", 0.1165, 0.8413, 0.9261], ["Ti", 0.0049, 0.5927, 0.6603], ["N", 0.6383, 0.5454, 0.8288], ["O", 0.9969, 0.9467, 0.72], ["O", 0.395, 0.6984, 0.9054], ["O", 0.8571, 0.3832, 0.4963], ["O", 0.6532, 0.55, 0.64], ["O", 0.3317, 0.5762, 0.7152], ["Ti", 0.5198, 0.0, 0.5969], ["Ti", 0.8838, 0.602, 0.8291], ["O", 0.5668, 0.9253, 0.5503], ["Ti", 0.3464, 0.4143, 0.8404], ["O", 0.185, 0.6916, 0.7459], ["O", 0.2487, 0.6566, 0.9578], ["O", 0.7308, 0.2845, 0.5486], ["O", 0.0612, 0.1382, 0.7716], ["N", 0.9241, 0.7627, 0.7424], ["Ti", 0.4767, 0.424, 0.9251], ["Hf", 0.968, 0.9094, 0.7793], ["O", 0.7762, 0.5101, 0.5733], ["O", 0.7859, 0.6949, 0.8112], ["Ti", 0.7774, 0.4597, 0.6417], ["O", 0.2143, 0.0632, 0.9069], ["N", 0.9282, 0.72, 0.5452], ["Ti", 0.6009, 0.4046, 0.8275], ["O", 0.548, 0.7675, 0.6949], ["N", 0.0552, 0.7171, 0.6811], ["O", 0.9479, 0.1739, 0.6668], ["O", 0.4296, 0.5954, 0.637], ["O", 0.9299, 0.4754, 0.9519], ["Ti", 0.3014, 0.5788, 0.9055], ["N", 0.5938, 0.34, 0.629], ["O", 0.2681, 0.2871, 0.8304], ["O", 0.7142, 0.7129, 0.5504], ["O", 0.3227, 0.2369, 0.57], ["Ti", 0.8939, 0.5984, 0.9274], ["O", 0.0996, 0.3799, 0.7978], ["O", 0.49, 0.4359, 0.6954], ["Ti", 0.233, 0.1128, 0.5908], ["Hf", 0.0572, 0.7774, 0.5731], ["Hf", 0.9537, 0.8441, 0.9187], ["O", 0.6024, 0.4133, 0.886], ["O", 0.7476, 0.1855, 0.6416], ["Hf", 0.7016, 0.8309, 0.8362], ["O", 0.347, 0.4744, 0.948], ["O", 0.3237, 0.5177, 0.7948], ["O", 0.7201, 0.6483, 0.7285], ["O", 0.6358, 0.1246, 0.9776], ["O", 0.9706, 0.0062, 0.9078], ["N", 0.0515, 0.3847, 0.6292], ["O", 0.9189, 0.1342, 0.582], ["Hf", 0.3212, 0.1442, 0.807], ["Ti", 0.2091, 0.67, 0.6879], ["O", 0.6513, 0.0797, 0.7874], ["O", 0.9639, 0.0162, 0.8272], ["Ti", 0.0953, 0.4805, 0.5892], ["O", 0.2171, 0.455, 0.5629], ["Hf", 0.0729, 0.1199, 0.9181], ["O", 0.0529, 0.6226, 0.6011], ["O", 0.064, 0.8147, 0.8134], ["O", 0.7836, 0.0969, 0.9135], ["Ti", 0.3054, 0.8981, 0.564], ["Hf", 0.9326, 0.8495, 0.68], ["O", 0.6698, 0.0563, 0.6968], ["Ti", 0.0372, 0.6641, 0.7455], ["Hf", 0.9072, 0.9782, 0.5872], ["Ti", 0.2669, 0.2121, 0.697], ["N", 0.1889, 0.5369, 0.657], ["O", 0.3084, 0.1507, 0.6446], ["N", 0.2794, 0.3594, 0.6927], ["O", 0.2976, 0.1692, 0.7484], ["N", 0.0274, 0.5979, 0.8031], ["O", 0.8121, 0.3195, 0.9046], ["O", 0.6466, 0.2437, 0.7391], ["N", 0.8533, 0.1255, 0.7339], ["O", 0.1202, 0.115, 0.9808], ["O", 0.4104, 0.0888, 0.8656], ["Ti", 0.2436, 0.7853, 0.9285], ["O", 0.4829, 0.4708, 0.5517], ["N", 0.4772, 0.6444, 0.7667], ["Ti", 0.7765, 0.7829, 0.7487], ["O", 0.6878, 0.9807, 0.8544], ["O", 0.0008, 0.8635, 0.6195], ["O", 0.5946, 0.1619, 0.8743], ["O", 0.4656, 0.3798, 0.804], ["Ti", 0.839, 0.0179, 0.8701], ["O", 0.8382, 0.8616, 0.875], ["Hf", 0.4408, 0.7599, 0.6422], ["Ti", 0.6693, 0.2346, 0.6001], ["Ti", 0.6122, 0.9267, 0.6812], ["Ti", 0.8097, 0.0965, 0.6788], ["Ti", 0.3395, 0.3798, 0.558], ["Ti", 0.7057, 0.5572, 0.7761], ["Ti", 0.0927, 0.6936, 0.8412], ["Hf", 0.3334, 0.877, 0.8184], ["O", 0.2652, 0.7305, 0.819], ["O", 0.9776, 0.3412, 0.7177], ["O", 0.4134, 0.1054, 0.9441], ["O", 0.1965, 0.7891, 0.5437], ["O", 0.9902, 0.4494, 0.5479], ["O", 0.3832, 0.022, 0.5743], ["Hf", 0.1145, 0.392, 0.6866], ["O", 0.5954, 0.7479, 0.6199], ["Ti", 0.5538, 0.1111, 0.7334]]}, "definitions": "The barrier for holes is the channel's valence edge less the insulator's, and that for electrons is the insulator's conduction edge less the channel's. By our own rule, the glass's valence edge passes over one filled level for every 20 anions, which in oxides usually puts it 0.2 to 0.7 eV under the highest, and with nitrogen can put it further. Its conduction edge passes over up to as many empty levels that are spread over fewer than ten atoms.", "notes_on_the_results": {"caveats": ["The channel has next to no gap in this calculation, and any that the real one has would lower the barrier for electrons."]}, "run_times": ["r²SCAN and HSE06 on the channel's crystal in our DFT code (8 atoms): 296 s on 16 vCPUs (Intel Xeon).", "melt, quench and vibrations of the glass with PET-MAD, 6 runs (104 atoms): 1,839 to 2,448 s each on 4 vCPUs (AMD EPYC).", "r²SCAN relaxation of the glass in our DFT code, 6 runs (104 atoms): 290 to 1,022 s each on 16 vCPUs (AMD EPYC, Intel Xeon).", "levels of the glass in our DFT code, once with HSE06 and twice with dielectric-dependent PBE0, 6 runs (104 atoms): 372 to 764 s each on 16 vCPUs (AMD EPYC, Intel Xeon).", "melt and quench of the insulator on the channel with PET-MAD, 10 runs (268 atoms): 1,171 to 1,939 s each on 16 vCPUs (AMD EPYC).", "r²SCAN relaxation of the stack in our DFT code, 10 runs (268 atoms): 574 to 1,452 s each on 16 vCPUs (AMD EPYC, Intel Xeon)."]}